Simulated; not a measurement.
{"formula": "La3Pd4Al7", "space_group": "C2/m", "property": "relaxed structure and formation energy", "method": {"name": "r²SCAN", "program": "dft", "known_error": "On alloys and other crystals with few anions or none in our tests, it missed measured formation enthalpies by 0.05 eV per atom and volumes by 1.5% on average. Its competing phases and elements may have used any of our builds. Put on one zero, their energies agreed within 0.13 meV per atom in nine of ten, but about one magnetic run in fifty ended in another state."}, "notes": ["A learned potential took the relaxation's first steps, and DFT finished it. No distortion of lower symmetry was looked for, except any that an order of spins or orbitals brings, so the crystal may be unstable against one.", "The hull is built from a list of measured and predicted phases of these elements, in the same method. Most of those were relaxed by a learned potential and then loosely by DFT, which in a few left the potential's cell as it was.", "In our tests the cohesive energies of 22 transition metals missed by 0.4 eV per atom on average, and a compound carries its elements' errors in proportion.", "The states at the Fermi level are averaged over about 0.1 eV.", "A label such as La1 counts that element's sites, in the structure's order.", "The formation energy is relative to double hcp La, fcc Pd (ferromagnetic in r²SCAN, unlike the real metal; the moments lower that metal by about 10 meV per Pd atom) and fcc Al.", "Our list of phases has no other structure of this formula, so none was compared."], "structure": {"cell": {"a": 15.838, "b": 4.389, "c": 9.645, "beta": 124.09}, "sites": [["La", "2a", 0, 0, 0], ["La", "4i", 0.3067, 0, 0.3066], ["Pd", "4i", 0.1169, 0, 0.8435], ["Pd", "4i", 0.3402, 0, 0.7124], ["Al", "2c", 0, 0, 0.5], ["Al", "4i", 0.1474, 0, 0.4205], ["Al", "4i", 0.3195, 0, 0.9794], ["Al", "4i", 0.4963, 0, 0.7055]], "relaxed_in": "r²SCAN", "before_relaxation": {"source": "a calculated one from the Alexandria database", "space_group": "C2/m", "cell": {"a": 15.938, "b": 4.405, "c": 9.614, "beta": 123.9}, "sites": [["La", "2a", 0, 0, 0], ["La", "4i", 0.3089, 0, 0.3072], ["Pd", "4i", 0.1189, 0, 0.8459], ["Pd", "4i", 0.3406, 0, 0.7137], ["Al", "2c", 0, 0, 0.5], ["Al", "4i", 0.1508, 0, 0.4245], ["Al", "4i", 0.3205, 0, 0.9765], ["Al", "4i", 0.4961, 0, 0.7056]]}}, "values": {"formation_energy_eV_per_atom": -0.777, "energy_above_hull_meV_per_atom": 48, "cohesive_energy_eV_per_atom": 4.59, "band_gap_eV": 0.0, "states_at_fermi_level_per_eV_per_atom": 0.45, "unenhanced_sommerfeld_coefficient_mJ_per_K2_per_mol_of_atoms": 1.06, "density_g_per_cm3": 6.17, "volume_Å3_per_atom": 19.83, "magnetic_order": "none", "dimensions_of_bonding": 3, "is_polar": false, "nearest_neighbours_Å": {"Pd–Al": 2.51, "La–Pd": 2.97}, "neighbours": {"La1": "6 Pd (2 at 2.97 and 4 at 3.32 Å), 10 Al (2 at 3.36, 4 at 3.52 and 4 at 3.56 Å) and 2 La at 4.03 Å", "La2": "4 Pd (2 at 3.13 and 2 at 3.22 Å), 10 Al at 3.18 to 3.36 Å and 1 La at 4.03 Å [2 more Pd at 3.64 to 3.73 Å]", "Pd1": "6 Al at 2.61 to 2.74 Å and 3 La (1 at 2.97 and 2 at 3.22 Å)", "Pd2": "5 Al at 2.51 to 2.77 Å and 4 La (2 at 3.13 and 2 at 3.32 Å)", "Al1": "2 Pd at 2.74 Å, 6 Al (2 at 2.84 and 4 at 2.98 Å) and 4 La at 3.36 Å [distorted cuboctahedron]", "Al2": "3 Pd (2 at 2.60 and 1 at 2.76 Å), 3 Al (1 at 2.84 and 2 at 2.89 Å) and 4 La (2 at 3.18, 1 at 3.27 and 1 at 3.36 Å)", "Al3": "4 Pd (2 at 2.61, 1 at 2.70 and 1 at 2.77 Å), 1 Al at 2.79 Å and 5 La (2 at 3.20, 1 at 3.27 and 2 at 3.52 Å) [2 more Al at 3.29 Å]", "Al4": "3 Pd (1 at 2.51 and 2 at 2.72 Å), 5 Al (1 at 2.79, 2 at 2.89 and 2 at 2.98 Å) and 4 La (1 at 3.19, 1 at 3.30 and 2 at 3.56 Å)"}, "lowest_mixture_of_other_formulas": [{"formula": "LaPd2Al3", "space_group": "P6/mmm", "share_of_atoms": 0.571, "formation_energy_eV_per_atom": -0.877, "structure_is_from": "the Materials Project"}, {"formula": "La3Pd2Al7", "space_group": "R-3m", "share_of_atoms": 0.286, "formation_energy_eV_per_atom": -0.714, "structure_is_from": "Alexandria"}, {"formula": "LaPdAl", "space_group": "Pnma", "share_of_atoms": 0.143, "formation_energy_eV_per_atom": -0.838, "structure_is_by_analogy": true}], "energy_above_that_mixture_meV_per_atom": 48}, "notes_on_the_results": {"notes": ["The relaxed crystal is itself among the listed phases, one from Alexandria.", "No lower state came from starting with parallel or opposed spins."]}, "run_times": {"relaxation_and_ground_state": ["The learned potential PET-MAD, first guess at the structure, which DFT may not use (14 atoms): 14 s on 4 vCPUs (AMD EPYC).", "r²SCAN single point, 4 runs (14 atoms): from 15 s (135 k-points, light settings) to 21 s (40 k-points, spin-polarised) on 4 vCPUs (AMD EPYC), summing to 68 s.", "r²SCAN single point, 11 runs: from 7 s (14 atoms, 160 k-points, light settings) to 36 s (28 atoms, 72 k-points, spin-polarised, light settings) on 16 vCPUs (AMD EPYC), summing to 3.2 min.", "r²SCAN relaxation (14 atoms, 135 k-points, 7 steps): 19 s on 16 vCPUs (AMD EPYC).", "r²SCAN single point with band energies (14 atoms, 160 k-points, bands at 241 k-points): 21 s on 16 vCPUs (AMD EPYC).", "Together these used 67 vCPU-minutes."]}}